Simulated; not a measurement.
{"formula": "Ca2NiSn3", "space_group": "Fmmm", "property": "Mössbauer parameters", "of": {"nucleus": "119Sn"}, "method": {"name": "r²SCAN", "program": "dft", "known_error": "In our tests its isomer shifts missed 27 measured ones by 0.12 mm/s on average, and its splittings were typically a quarter off, and too large for tin(II)."}, "notes": ["The parameters are for atoms at rest. Velocities are for the γ ray of 23.87 keV. The splitting has the sign of eQVzz, for the excited level's tabulated quadrupole moment Q of −132 mb (Stone, IAEA, INDC(NDS)-0833, 2021). A site's number counts its element's sites in the structure's order.", "The isomer shift is against CaSnO₃ or SnO₂, from the density at the nucleus by a straight line that is fitted to the measured shifts of 27 sites. How well it ranks similar crystals hasn't been tested.", "Spin–orbit coupling is left out, which can move the gradients at and beside Sn. In our tests it moved some heavy elements' by next to nothing, and Bi's in Bi₂Se₃ by over half.", "Where the asymmetry is near 1, the signs and Vzz's axis say little."], "values": {"sites": {"Sn1": {"isomer_shift_mm_per_s": 1.94, "quadrupole_splitting_mm_per_s": 0.89, "Vzz_1e21_V_per_m2": 9.33, "asymmetry": 0.99}, "Sn2": {"isomer_shift_mm_per_s": 1.93, "quadrupole_splitting_mm_per_s": -0.86, "Vzz_1e21_V_per_m2": 9.66, "asymmetry": 0.69, "Vzz_axis": "at 88° to its shortest bond (to Ni)"}}, "mean_isomer_shift_mm_per_s": 1.93}, "structure": {"cell": {"a": 9.08, "b": 8.824, "c": 15.766}, "sites": [["Ca", "8f", 0.25, 0.25, 0.25], ["Ca", "8h", 0, 0.2463, 0], ["Ni", "8i", 0, 0, 0.3318], ["Sn", "8i", 0, 0, 0.1772], ["Sn", "16n", 0.2312, 0, 0.4113]], "relaxed_in": "r²SCAN", "starting_structure": "a guess, made by putting other elements into a known structure and scaling its cell"}, "ground_state": {"method": "r²SCAN", "program": "dft", "energy_above_hull_meV_per_atom": 107, "magnetic_order": "none"}, "notes_on_the_results": {"notes": ["At Sn1 the asymmetry is so near 1 that the quadrupole splitting and Vzz have no sign.", "By Löwdin's projections, Sn1's valence shell holds 1.41 s and 3.11 p electrons, of which the p orbital along the axis of Vzz holds 1.07 electrons, and the two across it 1.02 each on average; Sn2's valence shell holds 1.40 s and 3.10 p electrons, of which the p orbital along the axis of Vzz holds 0.88 electrons, and the two across it 1.11 each on average. These counts move charge from anions to cations, so they compare only between sites with like neighbours, and to about 0.03 electron. In our tests such counts followed large changes of a gradient, but not always those of about 10%. In a few test crystals an s electron was worth about +3.6 mm/s of shift, and a p electron −0.4."]}, "run_times": {"this_property": ["r²SCAN single point with electric field gradients, 2 runs (12 atoms): 14 s (288 k-points) and 41 s (600 k-points) on 16 vCPUs (Intel Xeon).", "r²SCAN single point (12 atoms, 288 k-points): 14 s on 16 vCPUs (AMD EPYC).", "Together these used 18 vCPU-minutes."]}}